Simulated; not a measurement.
{"material": "amorphous Si₀.₅Y₀.₅O₁.₅N₀.₁₇ on 4H-SiC", "family": "amorphous insulators on GaN and silicon carbide", "design": {"channel": "4H-SiC", "host": "Si", "guest": "Y", "share": 0.5, "nitrogen": 0.1}, "what": "one periodic stack of amorphous Si₀.₅Y₀.₅O₁.₅N₀.₁₇ and 4H-SiC(0001), with two interfaces", "formula": "Y19C120H24N7O68Si139", "method": "Quenched from the melt with the learned potential PET-MAD, and partly relaxed in r²SCAN with the channel's inner planes held. The barriers use this stack's line-up, HSE06 edges for the channel, and dielectric-dependent PBE0 edges for the vibrating glass. The channel is two mirrored halves, whose backs are capped with hydrogen and face each other across a gap.", "check_against_measurements": {"summary": "Barriers for holes were compared with 18 photoemission values from three groups, mostly of simple oxides on GaN. A change of insulator within one group's values was 0.63 eV off, against 1.03 eV for predicting no change, but among the metal oxides alone it was hardly better than predicting no change. Barriers for electrons failed the same check (1.6 eV off, no better than no change), and oxynitrides, the interface's own dipole and the other properties are unchecked.", "properties": {"barrier for holes": {"bar": "missed, with an error in a change of 0.63 eV, where 0.5 was allowed and predicting no change gives 1.03", "least_change_taken_as_resolved": "0.65 eV"}}, "failed": {"barrier for electrons": "an error in a change of 1.63 eV, against a bar of 0.50 and 1.60 for predicting no change"}}, "known_limit": "Against 12 measured cases on GaN and SiC, ten of this method's conduction edges were within about 0.8 eV, as often high as low. MgO's was about 3 eV too low, and that of an oxide of Al and Ti 1.5 eV too high. So a change in the barrier for electrons between insulators was no better than predicting none.", "caveats": ["By our own rule, a cell is partly crystallised if its cations' strongest Bragg peak is over half a perfect crystal's. Glassy ones have 0.15 to 0.4 of it, and some lie between.", "The hybrid's gaps of these glasses can miss those of real films by about 2 eV either way. Silica's is 9.9 eV against a measured 8.9 (Afanas'ev and Stesmans, 2000), and MgO's barriers on GaN are 2.3 eV for holes and 0.1 for electrons, against a measured 1.2 and 2.8 (Supardan and colleagues, 2019)."], "against_photoemission": "This very pair wasn't compared. In the check's SiO₂ on 4H-SiC, the insulator's conduction edge over the channel's valence edge is 0.13 eV above one group's measured value, and the barrier for holes is 0.88 eV above one group's measured value. Nitrogen moves the valence edge, and this design may miss by another amount.", "quench_ps": 13.8, "partly_crystallised": false, "strongest_bragg_peak_of_the_cations": 0.267, "barriers_ev": {"electrons": 0.785, "holes": 2.577}, "r2scan_gap_at_one_k_point_ev": 1.388, "largest_force_left_ev_angstrom": 0.112, "structure_from_learned_potential": {"lattice_angstrom": [[9.228, 5.328, 0.0], [-9.228, 5.328, 0.0], [0.0, 0.0, 45.465]], "sites_fractional": [["Si", 0.0084, 0.5056, 0.6034], ["Si", 0.1695, 0.8401, 0.6022], ["Si", 0.9998, 0.003, 0.6013], ["Si", 0.1695, 0.3394, 0.6054], ["Si", 0.3391, 0.6725, 0.6027], ["Si", 0.3359, 0.1718, 0.6005], ["Si", 0.5028, 0.5019, 0.6059], ["Si", 0.6688, 0.8403, 0.6048], ["Si", 0.4965, 0.0059, 0.6013], ["Si", 0.6695, 0.3356, 0.6028], ["Si", 0.8379, 0.6727, 0.606], ["Si", 0.8331, 0.1712, 0.6053], ["C", 0.1708, 0.6728, 0.5895], ["C", 0.3311, 0.004, 0.587], ["C", 0.1687, 0.1735, 0.5888], ["C", 0.3373, 0.5033, 0.5901], ["C", 0.5018, 0.8383, 0.589], ["C", 0.5037, 0.3377, 0.5892], ["C", 0.6698, 0.67, 0.5917], ["C", 0.8341, 0.0051, 0.5893], ["C", 0.6684, 0.1704, 0.5887], ["C", 0.8388, 0.5057, 0.5911], ["C", 0.9998, 0.8338, 0.5889], ["C", 0.0021, 0.337, 0.5899], ["Si", 0.1673, 0.6676, 0.5475], ["Si", 0.3326, 0.0004, 0.5465], ["Si", 0.1668, 0.1686, 0.5474], ["Si", 0.3342, 0.5002, 0.5483], ["Si", 0.5005, 0.8338, 0.5477], ["Si", 0.5005, 0.3342, 0.5476], ["Si", 0.6674, 0.6673, 0.5488], ["Si", 0.833, 0.0011, 0.5479], ["Si", 0.6675, 0.1674, 0.5476], ["Si", 0.8346, 0.5013, 0.5482], ["Si", 0.9991, 0.8325, 0.5475], ["Si", 0.0002, 0.3335, 0.5482], ["C", 0.1667, 0.5, 0.5336], ["C", 0.3333, 0.8333, 0.5336], ["C", 0.1667, 1.0, 0.5336], ["C", 0.3333, 0.3333, 0.5336], ["C", 0.5, 0.6667, 0.5336], ["C", 0.5, 0.1667, 0.5336], ["C", 0.6667, 0.5, 0.5336], ["C", 0.8333, 0.8333, 0.5336], ["C", 0.6667, 1.0, 0.5336], ["C", 0.8333, 0.3333, 0.5336], ["C", 0.0, 0.6667, 0.5336], ["C", 0.0, 0.1667, 0.5336], ["Si", 0.1667, 0.5, 0.492], ["Si", 0.3333, 0.8333, 0.492], ["Si", 0.1667, 1.0, 0.492], ["Si", 0.3333, 0.3333, 0.492], ["Si", 0.5, 0.6667, 0.492], ["Si", 0.5, 0.1667, 0.492], ["Si", 0.6667, 0.5, 0.492], ["Si", 0.8333, 0.8333, 0.492], ["Si", 0.6667, 1.0, 0.492], ["Si", 0.8333, 0.3333, 0.492], ["Si", 0.0, 0.6667, 0.492], ["Si", 0.0, 0.1667, 0.492], ["C", 0.1667, 0.6667, 0.4781], ["C", 0.3333, 0.0, 0.4781], ["C", 0.1667, 0.1667, 0.4781], ["C", 0.3333, 0.5, 0.4781], ["C", 0.5, 0.8333, 0.4781], ["C", 0.5, 0.3333, 0.4781], ["C", 0.6667, 0.6667, 0.4781], ["C", 0.8333, 0.0, 0.4781], ["C", 0.6667, 0.1667, 0.4781], ["C", 0.8333, 0.5, 0.4781], ["C", 0.0, 0.8333, 0.4781], ["C", 0.0, 0.3333, 0.4781], ["Si", 0.1667, 0.6667, 0.4366], ["Si", 0.3333, 0.0, 0.4366], ["Si", 0.1667, 0.1667, 0.4366], ["Si", 0.3333, 0.5, 0.4366], ["Si", 0.5, 0.8333, 0.4366], ["Si", 0.5, 0.3333, 0.4366], ["Si", 0.6667, 0.6667, 0.4366], ["Si", 0.8333, 0.0, 0.4366], ["Si", 0.6667, 0.1667, 0.4366], ["Si", 0.8333, 0.5, 0.4366], ["Si", 0.0, 0.8333, 0.4366], ["Si", 0.0, 0.3333, 0.4366], ["C", 1.0, 0.5, 0.4229], ["C", 0.1667, 0.8333, 0.4229], ["C", 0.0, 0.0, 0.4229], ["C", 0.1667, 0.3333, 0.4229], ["C", 0.3333, 0.6667, 0.4229], ["C", 0.3333, 0.1667, 0.4229], ["C", 0.5, 0.5, 0.4229], ["C", 0.6667, 0.8333, 0.4229], ["C", 0.5, 1.0, 0.4229], ["C", 0.6667, 0.3333, 0.4229], ["C", 0.8333, 0.6667, 0.4229], ["C", 0.8333, 0.1667, 0.4229], ["Si", 1.0, 0.5, 0.3812], ["Si", 0.1667, 0.8333, 0.3812], ["Si", 0.0, 0.0, 0.3812], ["Si", 0.1667, 0.3333, 0.3812], ["Si", 0.3333, 0.6667, 0.3812], ["Si", 0.3333, 0.1667, 0.3812], ["Si", 0.5, 0.5, 0.3812], ["Si", 0.6667, 0.8333, 0.3812], ["Si", 0.5, 1.0, 0.3812], ["Si", 0.6667, 0.3333, 0.3812], ["Si", 0.8333, 0.6667, 0.3812], ["Si", 0.8333, 0.1667, 0.3812], ["C", 0.1667, 0.6667, 0.3674], ["C", 0.3333, 0.0, 0.3674], ["C", 0.1667, 0.1667, 0.3674], ["C", 0.3333, 0.5, 0.3674], ["C", 0.5, 0.8333, 0.3674], ["C", 0.5, 0.3333, 0.3674], ["C", 0.6667, 0.6667, 0.3674], ["C", 0.8333, 0.0, 0.3674], ["C", 0.6667, 0.1667, 0.3674], ["C", 0.8333, 0.5, 0.3674], ["C", 0.0, 0.8333, 0.3674], ["C", 0.0, 0.3333, 0.3674], ["H", 0.1667, 0.6667, 0.3438], ["H", 0.3333, 0.0, 0.3438], ["H", 0.1667, 0.1667, 0.3438], ["H", 0.3333, 0.5, 0.3438], ["H", 0.5, 0.8333, 0.3438], ["H", 0.5, 0.3333, 0.3438], ["H", 0.6667, 0.6667, 0.3438], ["H", 0.8333, 0.0, 0.3438], ["H", 0.6667, 0.1667, 0.3438], ["H", 0.8333, 0.5, 0.3438], ["H", 0.0, 0.8333, 0.3438], ["H", 0.0, 0.3333, 0.3438], ["Si", 0.9921, 0.4925, 0.0006], ["Si", 0.1621, 0.8277, 0.999], ["Si", 0.9962, 0.0008, 0.0016], ["Si", 0.1611, 0.3311, 0.0012], ["Si", 0.328, 0.6623, 0.9999], ["Si", 0.3305, 0.1637, 0.9995], ["Si", 0.4938, 0.497, 0.0016], ["Si", 0.6706, 0.8357, 0.9996], ["Si", 0.5009, 0.0106, 0.0008], ["Si", 0.6665, 0.3389, 0.0], ["Si", 0.8367, 0.6696, 0.9996], ["Si", 0.8344, 0.1659, 0.0023], ["C", 0.1624, 0.6625, 0.0134], ["C", 0.3284, 0.9976, 0.0134], ["C", 0.1662, 0.1661, 0.0137], ["C", 0.3295, 0.4989, 0.0146], ["C", 0.4988, 0.835, 0.0117], ["C", 0.4959, 0.3307, 0.0136], ["C", 0.6655, 0.6655, 0.013], ["C", 0.8311, 0.9992, 0.0155], ["C", 0.6693, 0.1722, 0.0142], ["C", 0.8322, 0.5028, 0.0142], ["C", 0.0003, 0.8349, 0.0138], ["C", 0.9974, 0.3316, 0.0153], ["Si", 0.1659, 0.666, 0.0552], ["Si", 0.332, 0.9994, 0.0552], ["Si", 0.167, 0.1665, 0.0555], ["Si", 0.3325, 0.5001, 0.0558], ["Si", 0.4998, 0.8336, 0.0547], ["Si", 0.4991, 0.3325, 0.0554], ["Si", 0.6668, 0.6666, 0.0552], ["Si", 0.8327, 0.9997, 0.0562], ["Si", 0.6674, 0.1679, 0.0557], ["Si", 0.8332, 0.5007, 0.0555], ["Si", 0.0002, 0.8334, 0.0554], ["Si", 0.9995, 0.3332, 0.0561], ["C", 0.1667, 0.5, 0.0691], ["C", 0.3333, 0.8333, 0.0691], ["C", 0.1667, 1.0, 0.0691], ["C", 0.3333, 0.3333, 0.0691], ["C", 0.5, 0.6667, 0.0691], ["C", 0.5, 0.1667, 0.0691], ["C", 0.6667, 0.5, 0.0691], ["C", 0.8333, 0.8333, 0.0691], ["C", 0.6667, 1.0, 0.0691], ["C", 0.8333, 0.3333, 0.0691], ["C", 0.0, 0.6667, 0.0691], ["C", 0.0, 0.1667, 0.0691], ["Si", 0.1667, 0.5, 0.1108], ["Si", 0.3333, 0.8333, 0.1108], ["Si", 0.1667, 1.0, 0.1108], ["Si", 0.3333, 0.3333, 0.1108], ["Si", 0.5, 0.6667, 0.1108], ["Si", 0.5, 0.1667, 0.1108], ["Si", 0.6667, 0.5, 0.1108], ["Si", 0.8333, 0.8333, 0.1108], ["Si", 0.6667, 1.0, 0.1108], ["Si", 0.8333, 0.3333, 0.1108], ["Si", 0.0, 0.6667, 0.1108], ["Si", 0.0, 0.1667, 0.1108], ["C", 0.1667, 0.6667, 0.1246], ["C", 0.3333, 0.0, 0.1246], ["C", 0.1667, 0.1667, 0.1246], ["C", 0.3333, 0.5, 0.1246], ["C", 0.5, 0.8333, 0.1246], ["C", 0.5, 0.3333, 0.1246], ["C", 0.6667, 0.6667, 0.1246], ["C", 0.8333, 0.0, 0.1246], ["C", 0.6667, 0.1667, 0.1246], ["C", 0.8333, 0.5, 0.1246], ["C", 0.0, 0.8333, 0.1246], ["C", 0.0, 0.3333, 0.1246], ["Si", 0.1667, 0.6667, 0.1662], ["Si", 0.3333, 0.0, 0.1662], ["Si", 0.1667, 0.1667, 0.1662], ["Si", 0.3333, 0.5, 0.1662], ["Si", 0.5, 0.8333, 0.1662], ["Si", 0.5, 0.3333, 0.1662], ["Si", 0.6667, 0.6667, 0.1662], ["Si", 0.8333, 0.0, 0.1662], ["Si", 0.6667, 0.1667, 0.1662], ["Si", 0.8333, 0.5, 0.1662], ["Si", 0.0, 0.8333, 0.1662], ["Si", 0.0, 0.3333, 0.1662], ["C", 1.0, 0.5, 0.1799], ["C", 0.1667, 0.8333, 0.1799], ["C", 0.0, 0.0, 0.1799], ["C", 0.1667, 0.3333, 0.1799], ["C", 0.3333, 0.6667, 0.1799], ["C", 0.3333, 0.1667, 0.1799], ["C", 0.5, 0.5, 0.1799], ["C", 0.6667, 0.8333, 0.1799], ["C", 0.5, 1.0, 0.1799], ["C", 0.6667, 0.3333, 0.1799], ["C", 0.8333, 0.6667, 0.1799], ["C", 0.8333, 0.1667, 0.1799], ["Si", 1.0, 0.5, 0.2215], ["Si", 0.1667, 0.8333, 0.2215], ["Si", 0.0, 0.0, 0.2215], ["Si", 0.1667, 0.3333, 0.2215], ["Si", 0.3333, 0.6667, 0.2215], ["Si", 0.3333, 0.1667, 0.2215], ["Si", 0.5, 0.5, 0.2215], ["Si", 0.6667, 0.8333, 0.2215], ["Si", 0.5, 1.0, 0.2215], ["Si", 0.6667, 0.3333, 0.2215], ["Si", 0.8333, 0.6667, 0.2215], ["Si", 0.8333, 0.1667, 0.2215], ["C", 0.1667, 0.6667, 0.2354], ["C", 0.3333, 0.0, 0.2354], ["C", 0.1667, 0.1667, 0.2354], ["C", 0.3333, 0.5, 0.2354], ["C", 0.5, 0.8333, 0.2354], ["C", 0.5, 0.3333, 0.2354], ["C", 0.6667, 0.6667, 0.2354], ["C", 0.8333, 0.0, 0.2354], ["C", 0.6667, 0.1667, 0.2354], ["C", 0.8333, 0.5, 0.2354], ["C", 0.0, 0.8333, 0.2354], ["C", 0.0, 0.3333, 0.2354], ["H", 0.1667, 0.6667, 0.2589], ["H", 0.3333, 0.0, 0.2589], ["H", 0.1667, 0.1667, 0.2589], ["H", 0.3333, 0.5, 0.2589], ["H", 0.5, 0.8333, 0.2589], ["H", 0.5, 0.3333, 0.2589], ["H", 0.6667, 0.6667, 0.2589], ["H", 0.8333, 0.0, 0.2589], ["H", 0.6667, 0.1667, 0.2589], ["H", 0.8333, 0.5, 0.2589], ["H", 0.0, 0.8333, 0.2589], ["H", 0.0, 0.3333, 0.2589], ["O", 0.6472, 0.6932, 0.8541], ["Y", 0.3026, 0.4138, 0.9338], ["Y", 0.7554, 0.2715, 0.9331], ["O", 0.1712, 0.0076, 0.7341], ["Y", 0.1226, 0.6165, 0.9339], ["O", 0.3313, 0.7927, 0.9073], ["O", 0.4796, 0.4916, 0.9654], ["Si", 0.7063, 0.8545, 0.7079], ["O", 0.6657, 0.8534, 0.6398], ["O", 0.9923, 0.7527, 0.7003], ["O", 0.6379, 0.0446, 0.7952], ["O", 0.1134, 0.2174, 0.7158], ["Si", 0.7517, 0.1193, 0.8223], ["Y", 0.9917, 0.147, 0.6669], ["Y", 0.733, 0.9097, 0.8818], ["N", 0.1309, 0.7498, 0.7508], ["O", 0.6489, 0.4149, 0.8093], ["Si", 0.2509, 0.3955, 0.7864], ["O", 0.428, 0.229, 0.8565], ["N", 0.1672, 0.3557, 0.6437], ["O", 0.8198, 0.6897, 0.7611], ["O", 0.9768, 0.004, 0.9658], ["Si", 0.7704, 0.3855, 0.7963], ["Y", 0.0111, 0.8685, 0.9303], ["O", 0.0884, 0.6056, 0.8561], ["O", 0.9169, 0.0089, 0.9157], ["O", 0.39, 0.7314, 0.857], ["Si", 0.146, 0.8472, 0.7191], ["N", 0.8267, 0.1763, 0.6431], ["O", 0.389, 0.2738, 0.7126], ["O", 0.3849, 0.7957, 0.797], ["Si", 0.8291, 0.0135, 0.9456], ["O", 0.7574, 0.7543, 0.6921], ["O", 0.4247, 0.463, 0.7904], ["O", 0.9465, 0.9541, 0.78], ["Y", 0.5151, 0.3337, 0.6703], ["O", 0.5154, 0.1974, 0.9122], ["O", 0.8227, 0.5678, 0.8614], ["O", 0.3938, 0.0561, 0.7906], ["O", 0.4905, 0.9505, 0.7478], ["Si", 0.9961, 0.1233, 0.7882], ["O", 0.1698, 0.058, 0.6827], ["N", 0.6904, 0.8503, 0.9615], ["O", 0.5405, 0.8066, 0.7005], ["O", 0.9733, 0.4683, 0.965], ["O", 0.1958, 0.4342, 0.7542], ["Si", 0.4768, 0.3023, 0.8879], ["Si", 0.3738, 0.681, 0.8903], ["O", 0.5068, 0.0401, 0.9655], ["Si", 0.3527, 0.1313, 0.9284], ["O", 0.3278, 0.1602, 0.9623], ["Si", 0.7822, 0.8096, 0.7708], ["Y", 0.4835, 0.666, 0.8178], ["O", 0.9278, 0.5269, 0.7903], ["O", 0.1747, 0.8661, 0.6387], ["O", 0.504, 0.4829, 0.6414], ["Y", 0.4308, 0.2677, 0.8087], ["Y", 0.499, 0.8675, 0.9422], ["O", 0.7066, 0.0366, 0.9212], ["Si", 0.1918, 0.5191, 0.6547], ["Si", 0.4702, 0.9575, 0.7826], ["N", 0.5827, 0.4761, 0.8957], ["Y", 0.8923, 0.5603, 0.7414], ["O", 0.8426, 0.1569, 0.9654], ["Si", 0.0569, 0.3093, 0.7354], ["Si", 0.9572, 0.5696, 0.8781], ["O", 0.9018, 0.1158, 0.8166], ["Si", 0.8431, 0.6784, 0.6789], ["Y", 0.8391, 0.3586, 0.6697], ["O", 0.3215, 0.6538, 0.9632], ["O", 0.6685, 0.3513, 0.9646], ["O", 0.6731, 0.3412, 0.639], ["O", 0.7305, 0.3221, 0.7626], ["O", 0.3261, 0.2517, 0.9093], ["O", 0.3255, 0.1583, 0.6378], ["O", 0.036, 0.5163, 0.6408], ["O", 0.1587, 0.8492, 0.8247], ["O", 0.8519, 0.6756, 0.6434], ["Y", 0.7089, 0.1404, 0.7352], ["O", 0.9462, 0.1925, 0.7609], ["O", 0.1975, 0.548, 0.6897], ["Y", 0.6092, 0.9897, 0.6648], ["O", 0.1508, 0.3267, 0.9658], ["O", 0.7992, 0.0267, 0.6997], ["O", 0.1484, 0.8101, 0.963], ["O", 0.6904, 0.0396, 0.853], ["Y", 0.3305, 0.7258, 0.7206], ["Y", 0.6588, 0.6306, 0.9375], ["N", 0.0178, 0.0019, 0.6382], ["O", 0.7947, 0.2876, 0.8213], ["O", 0.8481, 0.6832, 0.9633], ["O", 0.4757, 0.0133, 0.6359], ["O", 0.2226, 0.4901, 0.8108], ["O", 0.8032, 0.7424, 0.8997], ["O", 0.7667, 0.5121, 0.6921], ["O", 0.9142, 0.4454, 0.9033], ["O", 0.3251, 0.6621, 0.6389], ["O", 0.7229, 0.8622, 0.7434], ["Si", 0.7086, 0.6127, 0.8745], ["O", 0.5268, 0.7209, 0.9072], ["Y", 0.15, 0.9343, 0.7819], ["Y", 0.141, 0.6399, 0.8077], ["Y", 0.2373, 0.8538, 0.868], ["O", 0.2821, 0.8736, 0.7001], ["O", 0.682, 0.7889, 0.7978], ["O", 0.044, 0.7192, 0.8993], ["O", 0.2447, 0.5265, 0.9026], ["Si", 0.2265, 0.152, 0.7127], ["N", 0.1781, 0.2117, 0.7922], ["Si", 0.172, 0.0111, 0.6486], ["O", 0.947, 0.3479, 0.7188], ["O", 0.2376, 0.9834, 0.9131], ["O", 0.6502, 0.1943, 0.6945]]}, "structure_after_r2scan": {"lattice_angstrom": [[9.228, 5.328, 0.0], [-9.228, 5.328, 0.0], [0.0, 0.0, 45.465]], "sites_fractional": [["Si", 0.0077, 0.5023, 0.6029], ["Si", 0.1704, 0.8378, 0.6013], ["Si", 0.0008, 0.0005, 0.6011], ["Si", 0.1693, 0.3365, 0.6047], ["Si", 0.3381, 0.6695, 0.6021], ["Si", 0.3363, 0.1693, 0.5994], ["Si", 0.5031, 0.5013, 0.6045], ["Si", 0.6687, 0.8368, 0.6041], ["Si", 0.4983, 0.0035, 0.6011], ["Si", 0.6693, 0.3328, 0.6023], ["Si", 0.8392, 0.6695, 0.605], ["Si", 0.8333, 0.1666, 0.6047], ["C", 0.1702, 0.6701, 0.5892], ["C", 0.333, 0.002, 0.5867], ["C", 0.1691, 0.171, 0.5884], ["C", 0.3371, 0.5016, 0.5895], ["C", 0.5016, 0.8355, 0.5889], ["C", 0.504, 0.336, 0.5888], ["C", 0.671, 0.6683, 0.5911], ["C", 0.8346, 0.0017, 0.589], ["C", 0.669, 0.1683, 0.5885], ["C", 0.8384, 0.5024, 0.5907], ["C", 0.0006, 0.8319, 0.5885], ["C", 0.0018, 0.3342, 0.5895], ["Si", 0.1671, 0.6672, 0.5474], ["Si", 0.333, 0.0, 0.5463], ["Si", 0.1668, 0.1682, 0.5472], ["Si", 0.3341, 0.4999, 0.5479], ["Si", 0.5003, 0.8334, 0.5476], ["Si", 0.5006, 0.3339, 0.5473], ["Si", 0.6677, 0.6671, 0.5485], ["Si", 0.8332, 0.0005, 0.5478], ["Si", 0.6676, 0.167, 0.5475], ["Si", 0.8346, 0.5005, 0.548], ["Si", 0.9992, 0.8323, 0.5473], ["Si", 1.0, 0.3329, 0.548], ["C", 0.1667, 0.5, 0.5336], ["C", 0.3333, 0.8333, 0.5336], ["C", 0.1667, 1.0, 0.5336], ["C", 0.3333, 0.3333, 0.5336], ["C", 0.5, 0.6667, 0.5336], ["C", 0.5, 0.1667, 0.5336], ["C", 0.6667, 0.5, 0.5336], ["C", 0.8333, 0.8333, 0.5336], ["C", 0.6667, 1.0, 0.5336], ["C", 0.8333, 0.3333, 0.5336], ["C", 0.0, 0.6667, 0.5336], ["C", 0.0, 0.1667, 0.5336], ["Si", 0.1667, 0.5, 0.492], ["Si", 0.3333, 0.8333, 0.492], ["Si", 0.1667, 1.0, 0.492], ["Si", 0.3333, 0.3333, 0.492], ["Si", 0.5, 0.6667, 0.492], ["Si", 0.5, 0.1667, 0.492], ["Si", 0.6667, 0.5, 0.492], ["Si", 0.8333, 0.8333, 0.492], ["Si", 0.6667, 1.0, 0.492], ["Si", 0.8333, 0.3333, 0.492], ["Si", 0.0, 0.6667, 0.492], ["Si", 0.0, 0.1667, 0.492], ["C", 0.1667, 0.6667, 0.4781], ["C", 0.3333, 0.0, 0.4781], ["C", 0.1667, 0.1667, 0.4781], ["C", 0.3333, 0.5, 0.4781], ["C", 0.5, 0.8333, 0.4781], ["C", 0.5, 0.3333, 0.4781], ["C", 0.6667, 0.6667, 0.4781], ["C", 0.8333, 0.0, 0.4781], ["C", 0.6667, 0.1667, 0.4781], ["C", 0.8333, 0.5, 0.4781], ["C", 0.0, 0.8333, 0.4781], ["C", 0.0, 0.3333, 0.4781], ["Si", 0.1667, 0.6667, 0.4366], ["Si", 0.3333, 0.0, 0.4366], ["Si", 0.1667, 0.1667, 0.4366], ["Si", 0.3333, 0.5, 0.4366], ["Si", 0.5, 0.8333, 0.4366], ["Si", 0.5, 0.3333, 0.4366], ["Si", 0.6667, 0.6667, 0.4366], ["Si", 0.8333, 0.0, 0.4366], ["Si", 0.6667, 0.1667, 0.4366], ["Si", 0.8333, 0.5, 0.4366], ["Si", 0.0, 0.8333, 0.4366], ["Si", 0.0, 0.3333, 0.4366], ["C", 1.0, 0.5, 0.4229], ["C", 0.1667, 0.8333, 0.4229], ["C", 0.0, 0.0, 0.4229], ["C", 0.1667, 0.3333, 0.4229], ["C", 0.3333, 0.6667, 0.4229], ["C", 0.3333, 0.1667, 0.4229], ["C", 0.5, 0.5, 0.4229], ["C", 0.6667, 0.8333, 0.4229], ["C", 0.5, 1.0, 0.4229], ["C", 0.6667, 0.3333, 0.4229], ["C", 0.8333, 0.6667, 0.4229], ["C", 0.8333, 0.1667, 0.4229], ["Si", 1.0, 0.5, 0.3812], ["Si", 0.1667, 0.8333, 0.3812], ["Si", 0.0, 0.0, 0.3812], ["Si", 0.1667, 0.3333, 0.3812], ["Si", 0.3333, 0.6667, 0.3812], ["Si", 0.3333, 0.1667, 0.3812], ["Si", 0.5, 0.5, 0.3812], ["Si", 0.6667, 0.8333, 0.3812], ["Si", 0.5, 1.0, 0.3812], ["Si", 0.6667, 0.3333, 0.3812], ["Si", 0.8333, 0.6667, 0.3812], ["Si", 0.8333, 0.1667, 0.3812], ["C", 0.1667, 0.6667, 0.3674], ["C", 0.3333, 0.0, 0.3674], ["C", 0.1667, 0.1667, 0.3674], ["C", 0.3333, 0.5, 0.3674], ["C", 0.5, 0.8333, 0.3674], ["C", 0.5, 0.3333, 0.3674], ["C", 0.6667, 0.6667, 0.3674], ["C", 0.8333, 0.0, 0.3674], ["C", 0.6667, 0.1667, 0.3674], ["C", 0.8333, 0.5, 0.3674], ["C", 0.0, 0.8333, 0.3674], ["C", 0.0, 0.3333, 0.3674], ["H", 0.1667, 0.6667, 0.3438], ["H", 0.3333, 0.0, 0.3438], ["H", 0.1667, 0.1667, 0.3438], ["H", 0.3333, 0.5, 0.3438], ["H", 0.5, 0.8333, 0.3438], ["H", 0.5, 0.3333, 0.3438], ["H", 0.6667, 0.6667, 0.3438], ["H", 0.8333, 0.0, 0.3438], ["H", 0.6667, 0.1667, 0.3438], ["H", 0.8333, 0.5, 0.3438], ["H", 0.0, 0.8333, 0.3438], ["H", 0.0, 0.3333, 0.3438], ["Si", 0.99, 0.4899, 0.0006], ["Si", 0.1617, 0.8257, 0.9989], ["Si", 0.9956, 0.9994, 0.0015], ["Si", 0.1597, 0.3301, 0.0009], ["Si", 0.3273, 0.661, 0.9999], ["Si", 0.3291, 0.1622, 0.9993], ["Si", 0.4913, 0.4942, 0.0014], ["Si", 0.6697, 0.8329, 0.9991], ["Si", 0.5001, 0.0088, 1.0], ["Si", 0.6646, 0.338, 0.9996], ["Si", 0.8361, 0.6672, 0.9997], ["Si", 0.8336, 0.1636, 0.0021], ["C", 0.1612, 0.6605, 0.0133], ["C", 0.3283, 0.9965, 0.013], ["C", 0.1653, 0.165, 0.0135], ["C", 0.3284, 0.4975, 0.0145], ["C", 0.4984, 0.8339, 0.0115], ["C", 0.4942, 0.3288, 0.0136], ["C", 0.6639, 0.6628, 0.0127], ["C", 0.8301, 0.9972, 0.0154], ["C", 0.6683, 0.1706, 0.0137], ["C", 0.8308, 0.5006, 0.0143], ["C", 1.0, 0.8337, 0.0136], ["C", 0.9961, 0.3295, 0.0153], ["Si", 0.1655, 0.6654, 0.0551], ["Si", 0.3319, 0.9992, 0.055], ["Si", 0.1669, 0.1664, 0.0553], ["Si", 0.3321, 0.4996, 0.0557], ["Si", 0.4998, 0.8336, 0.0546], ["Si", 0.4987, 0.332, 0.0553], ["Si", 0.6664, 0.666, 0.055], ["Si", 0.8325, 0.9992, 0.0561], ["Si", 0.6673, 0.1678, 0.0554], ["Si", 0.8329, 0.5003, 0.0555], ["Si", 0.0003, 0.8332, 0.0553], ["Si", 0.9993, 0.3328, 0.0561], ["C", 0.1667, 0.5, 0.0691], ["C", 0.3333, 0.8333, 0.0691], ["C", 0.1667, 1.0, 0.0691], ["C", 0.3333, 0.3333, 0.0691], ["C", 0.5, 0.6667, 0.0691], ["C", 0.5, 0.1667, 0.0691], ["C", 0.6667, 0.5, 0.0691], ["C", 0.8333, 0.8333, 0.0691], ["C", 0.6667, 1.0, 0.0691], ["C", 0.8333, 0.3333, 0.0691], ["C", 0.0, 0.6667, 0.0691], ["C", 0.0, 0.1667, 0.0691], ["Si", 0.1667, 0.5, 0.1108], ["Si", 0.3333, 0.8333, 0.1108], ["Si", 0.1667, 1.0, 0.1108], ["Si", 0.3333, 0.3333, 0.1108], ["Si", 0.5, 0.6667, 0.1108], ["Si", 0.5, 0.1667, 0.1108], ["Si", 0.6667, 0.5, 0.1108], ["Si", 0.8333, 0.8333, 0.1108], ["Si", 0.6667, 1.0, 0.1108], ["Si", 0.8333, 0.3333, 0.1108], ["Si", 0.0, 0.6667, 0.1108], ["Si", 0.0, 0.1667, 0.1108], ["C", 0.1667, 0.6667, 0.1246], ["C", 0.3333, 0.0, 0.1246], ["C", 0.1667, 0.1667, 0.1246], ["C", 0.3333, 0.5, 0.1246], ["C", 0.5, 0.8333, 0.1246], ["C", 0.5, 0.3333, 0.1246], ["C", 0.6667, 0.6667, 0.1246], ["C", 0.8333, 0.0, 0.1246], ["C", 0.6667, 0.1667, 0.1246], ["C", 0.8333, 0.5, 0.1246], ["C", 0.0, 0.8333, 0.1246], ["C", 0.0, 0.3333, 0.1246], ["Si", 0.1667, 0.6667, 0.1662], ["Si", 0.3333, 0.0, 0.1662], ["Si", 0.1667, 0.1667, 0.1662], ["Si", 0.3333, 0.5, 0.1662], ["Si", 0.5, 0.8333, 0.1662], ["Si", 0.5, 0.3333, 0.1662], ["Si", 0.6667, 0.6667, 0.1662], ["Si", 0.8333, 0.0, 0.1662], ["Si", 0.6667, 0.1667, 0.1662], ["Si", 0.8333, 0.5, 0.1662], ["Si", 0.0, 0.8333, 0.1662], ["Si", 0.0, 0.3333, 0.1662], ["C", 1.0, 0.5, 0.1799], ["C", 0.1667, 0.8333, 0.1799], ["C", 0.0, 0.0, 0.1799], ["C", 0.1667, 0.3333, 0.1799], ["C", 0.3333, 0.6667, 0.1799], ["C", 0.3333, 0.1667, 0.1799], ["C", 0.5, 0.5, 0.1799], ["C", 0.6667, 0.8333, 0.1799], ["C", 0.5, 1.0, 0.1799], ["C", 0.6667, 0.3333, 0.1799], ["C", 0.8333, 0.6667, 0.1799], ["C", 0.8333, 0.1667, 0.1799], ["Si", 1.0, 0.5, 0.2215], ["Si", 0.1667, 0.8333, 0.2215], ["Si", 0.0, 0.0, 0.2215], ["Si", 0.1667, 0.3333, 0.2215], ["Si", 0.3333, 0.6667, 0.2215], ["Si", 0.3333, 0.1667, 0.2215], ["Si", 0.5, 0.5, 0.2215], ["Si", 0.6667, 0.8333, 0.2215], ["Si", 0.5, 1.0, 0.2215], ["Si", 0.6667, 0.3333, 0.2215], ["Si", 0.8333, 0.6667, 0.2215], ["Si", 0.8333, 0.1667, 0.2215], ["C", 0.1667, 0.6667, 0.2354], ["C", 0.3333, 0.0, 0.2354], ["C", 0.1667, 0.1667, 0.2354], ["C", 0.3333, 0.5, 0.2354], ["C", 0.5, 0.8333, 0.2354], ["C", 0.5, 0.3333, 0.2354], ["C", 0.6667, 0.6667, 0.2354], ["C", 0.8333, 0.0, 0.2354], ["C", 0.6667, 0.1667, 0.2354], ["C", 0.8333, 0.5, 0.2354], ["C", 0.0, 0.8333, 0.2354], ["C", 0.0, 0.3333, 0.2354], ["H", 0.1667, 0.6667, 0.2589], ["H", 0.3333, 0.0, 0.2589], ["H", 0.1667, 0.1667, 0.2589], ["H", 0.3333, 0.5, 0.2589], ["H", 0.5, 0.8333, 0.2589], ["H", 0.5, 0.3333, 0.2589], ["H", 0.6667, 0.6667, 0.2589], ["H", 0.8333, 0.0, 0.2589], ["H", 0.6667, 0.1667, 0.2589], ["H", 0.8333, 0.5, 0.2589], ["H", 0.0, 0.8333, 0.2589], ["H", 0.0, 0.3333, 0.2589], ["O", 0.6542, 0.6854, 0.8541], ["Y", 0.2981, 0.3971, 0.9337], ["Y", 0.7476, 0.2599, 0.9344], ["O", 0.1946, 0.9955, 0.7332], ["Y", 0.124, 0.6077, 0.9352], ["O", 0.3331, 0.7842, 0.9057], ["O", 0.4739, 0.4865, 0.9651], ["Si", 0.7172, 0.8394, 0.7071], ["O", 0.6627, 0.8454, 0.6392], ["O", 0.0222, 0.76, 0.6952], ["O", 0.6459, 0.0212, 0.7958], ["O", 0.1188, 0.1958, 0.7168], ["Si", 0.7657, 0.0978, 0.8218], ["Y", 0.9949, 0.143, 0.6672], ["Y", 0.7333, 0.8998, 0.8823], ["N", 0.1459, 0.7328, 0.7461], ["O", 0.6675, 0.3818, 0.8104], ["Si", 0.2567, 0.3614, 0.7887], ["O", 0.4343, 0.2173, 0.8564], ["N", 0.1667, 0.3499, 0.643], ["O", 0.8298, 0.6606, 0.7573], ["O", 0.9766, 0.0014, 0.9656], ["Si", 0.7969, 0.3705, 0.7956], ["Y", 0.0081, 0.8596, 0.9315], ["O", 0.0846, 0.5875, 0.8591], ["O", 0.9161, 0.0011, 0.9157], ["O", 0.383, 0.7029, 0.8557], ["Si", 0.1687, 0.8387, 0.7158], ["N", 0.827, 0.1651, 0.6425], ["O", 0.3982, 0.27, 0.7117], ["O", 0.3913, 0.7646, 0.7955], ["Si", 0.8279, 0.007, 0.9455], ["O", 0.778, 0.7506, 0.6901], ["O", 0.4314, 0.4295, 0.7913], ["O", 0.9551, 0.9187, 0.7797], ["Y", 0.506, 0.3323, 0.6676], ["O", 0.5117, 0.1854, 0.9124], ["O", 0.8229, 0.5572, 0.8619], ["O", 0.4011, 0.026, 0.7892], ["O", 0.5051, 0.9258, 0.7477], ["Si", 0.0014, 0.0859, 0.7891], ["O", 0.1852, 0.0525, 0.6824], ["N", 0.6899, 0.844, 0.961], ["O", 0.5487, 0.7798, 0.7001], ["O", 0.9682, 0.4638, 0.9652], ["O", 0.2005, 0.4031, 0.7571], ["Si", 0.4776, 0.2911, 0.8878], ["Si", 0.3717, 0.667, 0.8899], ["O", 0.5073, 0.0362, 0.9644], ["Si", 0.3487, 0.121, 0.9282], ["O", 0.3227, 0.1573, 0.9616], ["Si", 0.7917, 0.7779, 0.7686], ["Y", 0.4908, 0.6382, 0.8176], ["O", 0.9524, 0.5175, 0.7902], ["O", 0.178, 0.8646, 0.6377], ["O", 0.5036, 0.4847, 0.6401], ["Y", 0.4478, 0.2406, 0.8081], ["Y", 0.4977, 0.8596, 0.9416], ["O", 0.7053, 0.0282, 0.9209], ["Si", 0.1893, 0.5123, 0.6542], ["Si", 0.4803, 0.9293, 0.7823], ["N", 0.5809, 0.4653, 0.8957], ["Y", 0.9138, 0.5377, 0.7391], ["O", 0.8406, 0.1507, 0.9651], ["Si", 0.0617, 0.2812, 0.7381], ["Si", 0.9515, 0.5543, 0.8802], ["O", 0.9015, 0.0681, 0.8174], ["Si", 0.8653, 0.6758, 0.6775], ["Y", 0.8329, 0.3424, 0.6684], ["O", 0.3215, 0.6533, 0.9633], ["O", 0.6637, 0.3519, 0.9642], ["O", 0.6705, 0.3358, 0.6387], ["O", 0.7533, 0.3107, 0.7619], ["O", 0.3227, 0.2386, 0.9077], ["O", 0.3279, 0.1567, 0.6368], ["O", 0.0338, 0.5087, 0.6404], ["O", 0.1715, 0.826, 0.8245], ["O", 0.8594, 0.6692, 0.642], ["Y", 0.7189, 0.1217, 0.7351], ["O", 0.9508, 0.1585, 0.7624], ["O", 0.1963, 0.539, 0.6892], ["Y", 0.6021, 0.9718, 0.6657], ["O", 0.1469, 0.3268, 0.9655], ["O", 0.8005, 0.012, 0.6992], ["O", 0.1497, 0.8064, 0.9629], ["O", 0.6979, 0.0324, 0.8532], ["Y", 0.3404, 0.7074, 0.7205], ["Y", 0.6571, 0.6207, 0.9383], ["N", 0.0232, 0.0026, 0.638], ["O", 0.8344, 0.2704, 0.8175], ["O", 0.8487, 0.679, 0.9634], ["O", 0.4828, 0.0111, 0.6359], ["O", 0.2339, 0.4576, 0.8135], ["O", 0.8027, 0.7318, 0.9003], ["O", 0.7954, 0.513, 0.692], ["O", 0.9056, 0.4283, 0.9045], ["O", 0.3222, 0.6557, 0.6384], ["O", 0.7424, 0.8454, 0.7422], ["Si", 0.7096, 0.6026, 0.8753], ["O", 0.5256, 0.7107, 0.9068], ["Y", 0.1584, 0.8982, 0.78], ["Y", 0.1546, 0.6096, 0.8132], ["Y", 0.2278, 0.8406, 0.8692], ["O", 0.3103, 0.8665, 0.6982], ["O", 0.6811, 0.7445, 0.7944], ["O", 0.0379, 0.7047, 0.9009], ["O", 0.2433, 0.516, 0.9036], ["Si", 0.2387, 0.1405, 0.7129], ["N", 0.1829, 0.1781, 0.7927], ["Si", 0.1759, 0.0083, 0.6481], ["O", 0.9596, 0.3267, 0.7207], ["O", 0.2333, 0.9728, 0.9131], ["O", 0.6595, 0.1781, 0.6955]]}, "definitions": "The barrier for holes is the channel's valence edge less the insulator's, and that for electrons is the insulator's conduction edge less the channel's. By our own rule, the glass's valence edge passes over one filled level for every 20 anions, which in oxides usually puts it 0.2 to 0.7 eV under the highest, and with nitrogen can put it further. Its conduction edge passes over up to as many empty levels that are spread over fewer than ten atoms.", "run_times": ["r²SCAN and HSE06 on the channel's crystal (8 atoms): 8 s on 16 vCPUs (Intel Xeon).", "melt, quench and vibrations of the glass with PET-MAD, 6 runs (112 atoms): 2,660 to 3,033 s each on 4 vCPUs (AMD EPYC).", "r²SCAN relaxation of the glass in the DFT code, 6 runs (112 atoms): 192 to 630 s each on 16 vCPUs (AMD EPYC, Intel Xeon).", "levels of the glass in the DFT code, once with HSE06 and twice with dielectric-dependent PBE0, 6 runs (112 atoms): 183 to 418 s each on 16 vCPUs (AMD EPYC, Intel Xeon).", "melt and quench of the insulator on the channel with PET-MAD, 10 runs (281 atoms): 940 to 2,729 s each on 16 vCPUs (AMD EPYC, Intel Xeon).", "r²SCAN relaxation of the stack in the DFT code, 10 runs (377 atoms): 200 to 471 s each on 16 vCPUs (AMD EPYC, Intel Xeon)."]}